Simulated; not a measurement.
{"formula": "MgVSi2O6", "space_group": "C2/c", "property": "effective masses", "method": {"name": "r²SCAN+U without spin–orbit coupling or phonons, as the bare bands' conductivity masses, averaged over each edge's carriers at 300 K", "program": "The DFT code and BoltzTraP2 26.3.1"}, "notes": ["A carrier's mass is the harmonic mean over directions.", "The distance to the next band is the least at one k-point, among the states within 0.1 eV of the edge.", "The masses are averaged over magnetic domains.", "The moments are held in their order, which a real crystal may have lost at 300 K. Another order, even of nearly the same energy, can halve or double a heavy mass.", "Values are capped at 50 mₑ. A heavier mass is only rough, and the interpolation's noise can make it far too light.", "These masses can depend strongly on the U, and with the same U two codes differed by a quarter in one of our tests. Real carriers in such a crystal may hop as small polarons, which are left out.", "The remaining notes are on the crystal's structure and ground state.", "In our tests on oxides, the gap in r²SCAN with a U missed measured ones by 0.5 eV on average, and was about as often too wide as too narrow.", "r²SCAN+U can choose the wrong magnetic order, or give one to a crystal that really has none."], "caution": "Some of these results are doubtful; see the notes after them.", "structure": {"cell": {"a": 10.078, "b": 8.81, "c": 5.287, "beta": 111.5}, "sites": [["Mg", "4e", 0, 0.0984, 0.25], ["V", "4e", 0, 0.7298, 0.25], ["Si", "8f", 0.2106, 0.4099, 0.2077], ["O", "8f", 0.1172, 0.0885, 0.6669], ["O", "8f", 0.1284, 0.2522, 0.1716], ["O", "8f", 0.1533, 0.471, 0.8867]], "relaxed_in": "r²SCAN+U (U = 1 eV on V)", "starting_structure": "a calculated one from the Alexandria database"}, "values": {"electron_mass_mₑ": 0.48, "electron_masses_by_direction_mₑ": {"at 17° from [101]": 0.5, "across that direction": 0.47}, "electron_density_of_states_mass_mₑ": 0.47, "effective_density_of_conduction_states_at_300_K_per_cm3": 8.2e+18, "distance_to_the_next_conduction_band_of_its_spin_eV": 0.48, "hole_mass_mₑ": "over 50", "hole_masses_by_direction_mₑ": {"along b": "over 50", "at 2° from c": "over 50", "at 2° from the normal to the bc plane": "over 50"}, "hole_density_of_states_mass_mₑ": 29, "effective_density_of_valence_states_at_300_K_per_cm3": 3.9e+21, "distance_to_the_next_valence_band_of_its_spin_eV": 0.0}, "ground_state": {"method": "r²SCAN+U", "program": "dft", "energy_above_hull_meV_per_atom": 29, "magnetic_order": "antiferromagnetic"}, "notes_on_the_results": {"notes": ["Holes: 60 mₑ along b, 160 at 2° from c and 310 at 2° from the normal to the bc plane, with a harmonic mean of 110. Their density-of-states mass, with all bands and valleys, is 28.9 mₑ. At the edge's own wavevector, the next band of its spin lies 0.05 eV lower. Among the states within 0.1 eV of the edge, that vertical distance falls to zero.", "The magnetic cell is twice as large as the crystal's primitive cell. That folds the bands, so the next band can be the same one, brought from another wavevector.", "The remaining notes are on the crystal's structure and ground state.", "Another structure of this formula, one from the Materials Project in space group Pbca, lies 13 meV per atom below the crystal."], "on_the_method": {"known_error": "We have no test on magnets or on bands as narrow as its holes', whose masses depend strongly on the functional and the U, and whose real carriers often hop as small polarons."}}, "run_times": {"this_property": ["r²SCAN+U single point with band energies, 5 runs (40 atoms, 112 k-points, spin-polarised): from 60 s (bands at 61 k-points) to 3.4 min (bands at 320 k-points) on 16 vCPUs (AMD EPYC), summing to 10 min.", "BoltzTraP2, band interpolation and Boltzmann transport (40 atoms, 14 bands, 375 irreducible k-points): 8 s on 4 vCPUs (AMD EPYC).", "Together these used 2.8 vCPU-hours."]}}